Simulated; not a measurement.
{"formula": "Sc2AuGa2", "space_group": "P4/mbm", "property": "surface energy and work function", "of": {"face": "(1 1 0)", "terminations": ["Ga, with Sc at 0.34 Å beneath it as cut", "Sc2Ga2, with Ga at 1.25 Å beneath it as cut"]}, "method": {"name": "r²SCAN on a slab", "program": "dft", "known_error": "In our r²SCAN tests, work functions were 0.2 eV too low on average and up to 0.7 (37 faces of 16 crystals), and five elements' mean surface energies within 21% of measurement; compounds' are untested."}, "notes": ["The surface stress is rough: in our test on one face of a metal, it went from 0.8 to 1.9 N/m with the mesh and the thickness.", "The slab's two sides differ, so its energy and stress are their means, and any pair of numbers is in the order of the terminations.", "The slab is bare and stoichiometric. A learned potential (PET-OMat) chose its cut and starting positions, from which r²SCAN relaxed it, with its middle held. A reconstruction may have been missed, and no other thickness was tried.", "The values leave out spin–orbit coupling."], "caution": "Some of these results are doubtful; see the notes after them.", "structure": {"cell": {"a": 6.65, "c": 4.182}, "sites": [["Sc", "4g", 0.169, 0.669, 0], ["Au", "2b", 0, 0, 0.5], ["Ga", "4h", 0.3672, 0.8672, 0.5]], "relaxed_in": "r²SCAN", "starting_structure": "a calculated one from the Open Quantum Materials Database", "slab": {"atoms": 60, "thickness_A": 14.1, "surface_cell": {"a": 8.36, "b": 10.29, "gamma": 66.0}}}, "values": {"mean_surface_energy_J_per_m2": 1.6, "work_function_eV": [3.66, 4.05], "mean_tensile_surface_stress_averaged_over_directions_N_per_m": 1.0, "outer_atoms_move_out_from_slab_middle_A": [{"Ga": 0.04}, {"Ga": 0.07, "Sc": -0.2}]}, "ground_state": {"method": "r²SCAN", "program": "dft", "energy_above_hull_meV_per_atom": 2, "magnetic_order": "none"}, "notes_on_the_results": {"notes": ["Relaxing doubles the face's cell.", "It moves Sc atoms by up to 2.0 Å, so the values are of a face that has rearranged, and may no longer end as it was cut.", "The cut breaks 20.3 Sc–Ga (2.91 Å), 12.7 Sc–Sc (3.18 to 3.50 Å), 10.2 Sc–Au (3.24 Å), 5.1 Au–Ga (2.60 Å) and 2.5 Ga–Ga (2.50 Å) bonds per nm², for the two new faces together.", "Another cut of this face gives 1.62 J/m², as the mean of its two sides.", "Another cut of this face gives 1.69 J/m²."]}, "run_times": {"this_property": ["The learned potential PET-OMat, first guess at the structure, which DFT may not use (10 atoms): 8 s on 4 vCPUs (AMD EPYC).", "The learned potential PET-OMat, screening and relaxations of candidate slabs, 3 runs (at most 112 atoms): from 41 s (1 face) to 4.2 min (12 faces) on 16 vCPUs (AMD EPYC), summing to 6.3 min.", "r²SCAN relaxation in a fixed cell, 6 runs (cell with vacuum): from 49 s (40 atoms, 27 k-points, 5 steps) to 4.4 min (60 atoms, 25 k-points, 7 steps) on 16 vCPUs (Intel Xeon), summing to 13 min.", "r²SCAN single point, 12 runs: from 27 s (10 atoms, 1,170 k-points) to 4.8 min (60 atoms, 49 k-points, cell with vacuum) on 16 vCPUs (Intel Xeon), summing to 16 min.", "Together these used 9.3 vCPU-hours.", "These runs were for 6 cuts of its faces together."]}}